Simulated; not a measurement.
{"formula": "Rb3Pb2Br2Cl5", "space_group": "I4/mmm", "property": "orbital make-up of the electronic states", "method": {"name": "r²SCAN+rVV10, with Löwdin's projections of the states", "program": "our DFT code", "known_error": "In our tests on 61 crystals, our DFT code and VASP agreed within 0.05 eV on a centre and 1 point on a share nine times in ten, but another choice of orbitals often changes a share by 10 to 60% of itself, and typically moves a centre by 0.1 eV, or by 0.3 for an early metal's d and 0.7 for a metal's p."}, "notes": ["Our DFT code projects the states on free atoms' orbitals, made orthogonal by Löwdin's method, and our own script averages over energy, so counts and shares are approximate.", "A shell's centre is the mean energy of the middle 80% of its filled states, over all its element's atoms, and its marks are the means around their 10% and 90% points. Its count includes its share of the bonds, so a formally empty shell has one too.", "Energies are from the valence-band top, and states are counted down to −17 eV. A shell may have gaps between its marks, so its centre is a mean and needn't be a level. Weight in a distant band can pull a mark far out, and the centre too.", "The shares of the highest filled and the lowest empty state are means over any states that are degenerate with them. Those within 0.3 eV can differ, since a flatter band nearby can outweigh that state.", "The rest of the states lies in shells that aren't named, such as most elements' outer s, or in no orbital, as between the atoms. Most metals' empty p shells aren't projected on, so their neighbours' counts and shares take in part of that weight.", "These states are calculated without spin–orbit coupling, which would split Br 4p, Pb 6p and Rb 4p.", "The remaining notes are on the crystal's structure and ground state.", "Without spin–orbit coupling, the gap in r²SCAN+rVV10 of a halide of Tl or Pb is typically about 10% too narrow.", "With spin–orbit coupling a gap in r²SCAN+rVV10 is usually too narrow, so it needn't be nearer the real one than the gap without."], "values": {"filled_shells": {"Rb 4p": {"electrons_per_atom": 6.0, "centre_eV": -10.74, "lower_mark_eV": -11.0, "upper_mark_eV": -10.6}, "Pb 6s": {"electrons_per_atom": 1.9, "centre_eV": -6.64, "lower_mark_eV": -9.4, "upper_mark_eV": -1.0}, "Pb 6p": {"electrons_per_atom": 1.4, "centre_eV": null, "lower_mark_eV": null, "upper_mark_eV": -2.3}, "Br 4p": {"electrons_per_atom": 5.6, "centre_eV": -1.8, "lower_mark_eV": -2.8, "upper_mark_eV": -1.3}, "Cl 3p": {"electrons_per_atom": 5.6, "centre_eV": -2.94, "lower_mark_eV": -4.4, "upper_mark_eV": -2.0}}, "shares_within_0.3_eV_of_the_valence_band_top_percent": {"Cl 3p": 43, "Pb 6s": 29, "Br 4p": 23, "Pb 6p": 3, "the rest": 2}, "shares_within_0.3_eV_of_the_conduction_band_bottom_percent": {"Pb 6p": 81, "Cl 3p": 2, "Br 4p": 2, "the rest": 15}, "shares_of_the_highest_filled_state_percent": {"Cl 3p": 47, "Pb 6s": 31, "Br 4p": 20, "Pb 6p": 1, "the rest": 1}, "shares_of_the_lowest_empty_state_percent": {"Pb 6p": 82, "Br 4p": 2, "the rest": 16}}, "structure": {"cell": {"a": 5.586, "c": 28.112}, "sites": [["Rb", "2a", 0, 0, 0], ["Rb", "4e", 0, 0, 0.1757], ["Pb", "4e", 0, 0, 0.3991], ["Br", "4e", 0, 0, 0.2946], ["Cl", "2b", 0, 0, 0.5], ["Cl", "8g", 0, 0.5, 0.0946]], "relaxed_in": "r²SCAN+rVV10", "starting_structure": "a calculated one from the Alexandria database"}, "ground_state": {"method": "r²SCAN+rVV10", "program": "our DFT code", "energy_above_hull_meV_per_atom": 65, "magnetic_order": "none"}, "notes_on_the_results": {"notes": ["Part of Pb 6p lies far down, among the s bands, which pull its lower mark down to −15.2 eV, and can pull its centre too, which comes out at −5.69 eV, so neither is given as a value.", "The highest energy at which Rb 4p holds most of the states is −10.58 eV, and the next band begins 1.80 eV above that."]}, "run_times": {"this_property": ["Our DFT code, r²SCAN+rVV10 single point with density of states (12 atoms, 5×5×5 k-mesh, 10×10×10 k-mesh for the density of states): 14 s on 16 vCPUs (AMD EPYC)."]}}